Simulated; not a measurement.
{"formula": "Er2HfS5", "space_group": "Pnma", "property": "point defect", "of": {"defect": "Mg on Er's site"}, "method": {"name": "DD-RSH-CAM supercell at one k-point, with the atoms held where r²SCAN left them after a search in PBEsol, and corrected for its size", "program": "VASP 6.6.1, with our DFT code for the band gap and the permittivities, and pydefect 0.10.1 for the correction", "known_error": "Four deep acceptors' levels were 0.4 to 1.2 eV deeper than measured."}, "notes": ["Charges from +1 to −1 were calculated, in a supercell of 64 atoms whose images lie 10.5 Å apart. There, at one mean-value k-point, away from Γ, VASP relaxed nine defect structures with PBEsol, and then, with r²SCAN, the best at each charge that the defect held. A relaxation stops, often at its first step in the second functional, once it is predicted to gain under 4 meV more in the first or 8 meV in the second, and that gain is counted. One that runs out of steps may have up to 50 meV left. The size correction (after Kumagai and Oba) uses a static permittivity of 16.8 to 19.1 by axis.", "This Mg has no valence electron left to give once the defect's charge is −1, so at +1 the further holes are on the host's atoms. Only the nearest neighbours are listed, so longer bonds may be left out.", "The remaining notes are on the crystal's structure and ground state.", "Er is calculated as trivalent, with its 4f electrons held in the core, so their moment and levels are left out. Its PAW file is pslibrary's, regenerated with an added f projector that was set by agreement with VASP.", "The gap in r²SCAN is typically 20 to 30% too narrow, by our tests.", "The ground state's values with spin–orbit coupling are our DFT code's without it, plus the changes that VASP finds in r²SCAN, since our DFT code can't add it with our PAW files that hold 4f electrons in the core."], "caution": "Some of these results are doubtful; see the notes after them.", "values": {"host_band_gap_eV": 2.17, "stable_charges": [1, -1], "further_charges_may_be_stable": true, "transition_levels": [{"charges": "+1/-1", "above_valence_band_eV": 0.11, "below_conduction_band_eV": 2.06}]}, "structure": {"cell": {"a": 11.498, "b": 7.657, "c": 7.207}, "sites": [["Er", "8d", 0.1793, 0.003, 0.0191], ["Hf", "4c", 0.4951, 0.25, 0.0757], ["S", "4c", 0.2078, 0.25, 0.3081], ["S", "4c", 0.3193, 0.25, 0.8299], ["S", "4c", 0.497, 0.25, 0.4485], ["S", "8d", 0.0956, 0.036, 0.6598]], "relaxed_in": "r²SCAN", "starting_structure": "a calculated one from the Materials Project"}, "ground_state": {"method": "r²SCAN", "program": "our DFT code", "energy_above_hull_meV_per_atom": 25, "magnetic_order_without_4f_moments": "none"}, "notes_on_the_results": {"notes": ["VASP then ran DD-RSH-CAM on three of the defect's structures and on the perfect cell, with the atoms held. Those are the states that were stable in r²SCAN or might become so, and the hybrid hasn't tested any other charge. The valence-band top is the perfect cell's highest level, moved by r²SCAN's step from its k-point to the true top, and the gap of 2.2 eV is DD-RSH-CAM's by our DFT code. These values leave out spin–orbit coupling, which narrows the ground state's gap by 0.05 eV. The 4f electrons of Er are held in the core, so any band edge, level or trapping that they would bring is left out. DD-RSH-CAM's share of exact exchange falls from 100% at short range to 12% at long range, which is the inverse of the crystal's electronic permittivity, and is half way between at 0.4 Å. Where a band edge is made of d levels whose shell isn't full, DD-RSH-CAM's gap can be far too wide: by 1 to 3 eV in the monoxides from MnO to NiO (Liu et al., 2020, J. Phys.: Condens. Matter 32, 015502). In our tests it is 0.7 eV too wide in TiO₂, whose shell is empty, and in LiCoO₂, whose cobalt has no moment, it is 6.5 eV where HSE06 gives 4.2.", "As the Fermi level rises through the gap, the defect's charge goes from +1 to −1. (+1/−1) lies 0.11 eV above the valence-band top and 2.06 eV below the conduction-band bottom. It takes more than one electron at once, but there the charge 0 lies 0.01 eV higher, so near that a negative U isn't shown.", "Counting from the valence-band top, the study from r²SCAN's energies, in HSE06's gap of 2.1 eV, has (0/−1) at 0.07 eV. That puts (0/−1) 2.00 eV below HSE06's conduction-band bottom. That study's energy at a charge of 0 isn't plain r²SCAN's, whose self-interaction tends to spread a carrier. The trapped hole's energy is taken from its orbital, as calculated in the same structure without that carrier.", "At a charge of −1, it has 7 S at 2.61 to 3.05 Å, where Er had 8 S at 2.77 to 2.96 Å (of which 1 S is now 3.31 Å away), and lies 0.3 Å off the site. At a charge of +1, it has 7 S at 2.53 to 2.94 Å, where Er had 8 S at 2.77 to 2.96 Å (of which 1 S is now 3.40 Å away), and lies 0.4 Å off the site, and two S have formed a bond of 2.11 Å.", "No starting structure put a second hole into the first one's distortion, so a state with two may lie lower than any here, which would deepen its level or add one.", "The level (+1/−1) lies so near the valence-band top that the charge +1 may not be stable."]}, "run_times": {"this_property": ["Our DFT code, r²SCAN DFPT permittivity and Born charges with their ground state (32 atoms, 24 k-points, 144-point k-mesh for the field's response in a reduced basis): 6.5 min on 16 vCPUs (AMD EPYC).", "Our DFT code, RPA@r²SCAN dielectric matrix at one q-point with its ground state (32 atoms, 2 k-points, 2,647 empty bands, 100 eV screening cutoff): 6.9 min on 16 vCPUs (Intel Xeon).", "Our DFT code, DD-RSH-CAM single point (32 atoms, 18 k-points): 3.4 min on 32 vCPUs (Intel Xeon).", "Our DFT code, r²SCAN single point (32 atoms, 18 k-points): 33 s on 4 vCPUs (Intel Xeon).", "Our DFT code, HSE06 single point (32 atoms, 18 k-points): 3.0 min on 32 vCPUs (Intel Xeon).", "Our DFT code, r²SCAN single point with band energies (32 atoms, 32 k-points, bands at 4 k-points): 16 s on 16 vCPUs (AMD EPYC).", "Our DFT code, r²SCAN DFPT Γ-point phonons, permittivity and Born charges with their ground state (32 atoms, 24 k-points, 144-point k-mesh for the field's response in a reduced basis): 31 min on 16 vCPUs (AMD EPYC).", "pydefect, finite-size charge corrections, 13 runs: 2 to 5 s each on 4 vCPUs, summing to 34 s.", "Its runs, timed or not, include those on the perfect crystal, and the semilocal search for the defect's structures."]}}